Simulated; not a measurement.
{"series": "β-Hydride elimination from NEt2 in M(NEt2)3, in the gas", "what_changes": "the central atom, M", "about": "These values are gathered from the members' own records, and the series may have further members that aren't given here. A pair of members is compared in the methods that have both. The methods disagree on it if two put it in opposite orders, each by more than any stated margin, and it's otherwise too close to tell if one is within that margin. Signs are counted likewise. A percentage is null where the mean size is within the margin. Agreement between methods doesn't show that they're right.", "quantities": [{"quantity": "the reaction's enthalpy at 298 K, in kJ/mol", "methods_and_checks": ["Single points, in Gaussian bases, on PBE0-D3(BJ) structures, with shared vibrational and spin–orbit terms. CCSD(T) is in a triple-zeta basis, with MP2's correction to quadruple zeta. A member may never have been made. The check that follows covers only the members that are marked as within it. On 16 measured enthalpies of reductive elimination (of H2, CH4, SiH4 or a halogen, mostly from groups 13 and 14), ωB97M-V is off by a mean of 11 kJ/mol (3.7%), and passes the marks that were set beforehand."], "members": [{"member": "Y(NEt2)3", "ωB97M-V": 181.4, "PBE0-D3(BJ)": 191.3, "r²SCAN-D4": 186.8, "ωB97M(2)": 183.8, "CCSD(T)": 185.3}, {"member": "La(NEt2)3", "ωB97M-V": 174.9, "PBE0-D3(BJ)": 182.0, "r²SCAN-D4": 176.8, "ωB97M(2)": 177.9, "CCSD(T)": 177.0}, {"member": "Lu(NEt2)3", "ωB97M-V": 174.0, "PBE0-D3(BJ)": 183.9, "r²SCAN-D4": 181.2, "ωB97M(2)": 178.5}, {"member": "B(NEt2)3", "ωB97M-V": 136.0, "PBE0-D3(BJ)": 140.2, "r²SCAN-D4": 132.9, "ωB97M(2)": 133.1, "CCSD(T)": 131.4}, {"member": "Al(NEt2)3", "ωB97M-V": 148.2, "PBE0-D3(BJ)": 152.3, "r²SCAN-D4": 147.5, "ωB97M(2)": 142.7, "CCSD(T)": 142.2}, {"member": "Ga(NEt2)3", "ωB97M-V": 92.3, "PBE0-D3(BJ)": 97.5, "r²SCAN-D4": 89.9, "ωB97M(2)": 91.6, "CCSD(T)": 92.0}, {"member": "In(NEt2)3", "ωB97M-V": 74.7, "PBE0-D3(BJ)": 80.3, "r²SCAN-D4": 74.4, "ωB97M(2)": 76.1, "CCSD(T)": 76.6}, {"member": "P(NEt2)3", "ωB97M-V": 92.7, "PBE0-D3(BJ)": 94.4, "r²SCAN-D4": 86.5, "ωB97M(2)": 91.1, "CCSD(T)": 88.5}, {"member": "As(NEt2)3", "ωB97M-V": 78.9, "PBE0-D3(BJ)": 81.8, "r²SCAN-D4": 74.6, "ωB97M(2)": 79.6, "CCSD(T)": 77.1}, {"member": "Sb(NEt2)3", "ωB97M-V": 88.6, "PBE0-D3(BJ)": 93.7, "r²SCAN-D4": 87.5, "ωB97M(2)": 90.7, "CCSD(T)": 89.2}, {"member": "Bi(NEt2)3", "ωB97M-V": 75.7, "PBE0-D3(BJ)": 82.7, "r²SCAN-D4": 77.3, "ωB97M(2)": 81.5}], "agreement": {"margin": 4.0, "all methods": {"on_each_member's_sign": {"agree": 11, "disagree": 0}, "on_each_pair's_order": {"agree": 48, "disagree": 0, "too_close_to_tell": 7}}, "PBE0-D3(BJ) against ωB97M-V": {"on_each_member's_sign": {"agree": 11, "disagree": 0}, "on_each_pair's_order": {"agree": 48, "disagree": 0, "too_close_to_tell": 7}, "mean_difference": 5.7, "mean_absolute_difference_as_percent_of_the_mean_size": 4.8, "mean_absolute_difference_in_changes_between_members_as_percent_of_their_mean_size": 6.1}, "r²SCAN-D4 against ωB97M-V": {"on_each_member's_sign": {"agree": 11, "disagree": 0}, "on_each_pair's_order": {"agree": 48, "disagree": 0, "too_close_to_tell": 7}, "mean_difference": -0.182, "mean_absolute_difference_as_percent_of_the_mean_size": 2.6, "mean_absolute_difference_in_changes_between_members_as_percent_of_their_mean_size": 9.4}, "ωB97M(2) against ωB97M-V": {"on_each_member's_sign": {"agree": 11, "disagree": 0}, "on_each_pair's_order": {"agree": 48, "disagree": 0, "too_close_to_tell": 7}, "mean_difference": 0.836, "mean_absolute_difference_as_percent_of_the_mean_size": 2.3, "mean_absolute_difference_in_changes_between_members_as_percent_of_their_mean_size": 7.8}, "CCSD(T) against ωB97M-V": {"on_each_member's_sign": {"agree": 9, "disagree": 0}, "on_each_pair's_order": {"agree": 32, "disagree": 0, "too_close_to_tell": 4}, "mean_difference": -0.933, "mean_absolute_difference_as_percent_of_the_mean_size": 2.4, "mean_absolute_difference_in_changes_between_members_as_percent_of_their_mean_size": 8.5}}}, {"quantity": "the saddle point's enthalpy over the separate reactants at 298 K, in kJ/mol", "methods_and_checks": ["Single points, in Gaussian bases, on PBE0-D3(BJ) structures, with shared vibrational and spin–orbit terms. CCSD(T) is in a triple-zeta basis, with MP2's correction to quadruple zeta. A member may never have been made. The check that follows covers only the members that are marked as within it. A check on 9 measured activation energies (of β-hydride elimination from alkyls of B, Al and Ga, and of the decay of SiH4, Si2H6 and GeH4) missed its marks, as only 5 gave a saddle in PBE0. With ωB97M-V added for such saddles, 9 of the same cases give one, and ωB97M-V is off by a mean of 10 kJ/mol (6.3%), and most on Si2H6, whose saddle lies under its products. Its changes between like molecules are 83% off, and too few are clear for a verdict."], "members": [{"member": "Y(NEt2)3", "note": "In enthalpy the saddle lies below the separate products, so parting those takes more than this barrier.", "ωB97M-V": 90.4, "PBE0-D3(BJ)": 98.1, "r²SCAN-D4": 90.9, "ωB97M(2)": 93.5, "CCSD(T)": 92.2}, {"member": "La(NEt2)3", "note": "In enthalpy the saddle lies below the separate products, so parting those takes more than this barrier.", "ωB97M-V": 87.8, "PBE0-D3(BJ)": 99.4, "r²SCAN-D4": 93.6, "ωB97M(2)": 91.2, "CCSD(T)": 90.4}, {"member": "Lu(NEt2)3", "note": "In enthalpy the saddle lies below the separate products, so parting those takes more than this barrier.", "ωB97M-V": 81.6, "PBE0-D3(BJ)": 86.8, "r²SCAN-D4": 77.3, "ωB97M(2)": 84.2}, {"member": "B(NEt2)3", "ωB97M-V": 278.4, "PBE0-D3(BJ)": 272.4, "r²SCAN-D4": 263.8, "ωB97M(2)": 282.9, "CCSD(T)": 283.6}, {"member": "Al(NEt2)3", "ωB97M-V": 153.8, "PBE0-D3(BJ)": 147.6, "r²SCAN-D4": 137.9, "ωB97M(2)": 158.1, "CCSD(T)": 158.5}, {"member": "Ga(NEt2)3", "ωB97M-V": 164.0, "PBE0-D3(BJ)": 160.0, "r²SCAN-D4": 147.7, "ωB97M(2)": 167.5, "CCSD(T)": 167.4}, {"member": "In(NEt2)3", "ωB97M-V": 144.2, "PBE0-D3(BJ)": 140.2, "r²SCAN-D4": 127.5, "ωB97M(2)": 146.3, "CCSD(T)": 145.5}, {"member": "P(NEt2)3", "ωB97M-V": 267.2, "PBE0-D3(BJ)": 243.9, "r²SCAN-D4": 232.1, "ωB97M(2)": 264.6, "CCSD(T)": 259.2}, {"member": "As(NEt2)3", "ωB97M-V": 306.7, "PBE0-D3(BJ)": 294.5, "r²SCAN-D4": 276.0, "ωB97M(2)": 307.4, "CCSD(T)": 303.9}, {"member": "Sb(NEt2)3", "ωB97M-V": 252.3, "PBE0-D3(BJ)": 241.2, "r²SCAN-D4": 223.5, "ωB97M(2)": 253.7, "CCSD(T)": 250.1}, {"member": "Bi(NEt2)3", "ωB97M-V": 216.9, "PBE0-D3(BJ)": 205.7, "r²SCAN-D4": 189.1, "ωB97M(2)": 217.5}], "agreement": {"margin": 4.0, "all methods": {"on_each_member's_sign": {"agree": 11, "disagree": 0}, "on_each_pair's_order": {"agree": 53, "disagree": 0, "too_close_to_tell": 2}}, "PBE0-D3(BJ) against ωB97M-V": {"on_each_member's_sign": {"agree": 11, "disagree": 0}, "on_each_pair's_order": {"agree": 53, "disagree": 0, "too_close_to_tell": 2}, "mean_difference": -4.86, "mean_absolute_difference_as_percent_of_the_mean_size": 5.0, "mean_absolute_difference_in_changes_between_members_as_percent_of_their_mean_size": 11.9}, "r²SCAN-D4 against ωB97M-V": {"on_each_member's_sign": {"agree": 11, "disagree": 0}, "on_each_pair's_order": {"agree": 54, "disagree": 0, "too_close_to_tell": 1}, "mean_difference": -16.7, "mean_absolute_difference_as_percent_of_the_mean_size": 9.6, "mean_absolute_difference_in_changes_between_members_as_percent_of_their_mean_size": 15.9}, "ωB97M(2) against ωB97M-V": {"on_each_member's_sign": {"agree": 11, "disagree": 0}, "on_each_pair's_order": {"agree": 54, "disagree": 0, "too_close_to_tell": 1}, "mean_difference": 2.15, "mean_absolute_difference_as_percent_of_the_mean_size": 1.4, "mean_absolute_difference_in_changes_between_members_as_percent_of_their_mean_size": 2.4}, "CCSD(T) against ωB97M-V": {"on_each_member's_sign": {"agree": 9, "disagree": 0}, "on_each_pair's_order": {"agree": 35, "disagree": 0, "too_close_to_tell": 1}, "mean_difference": 0.667, "mean_absolute_difference_as_percent_of_the_mean_size": 1.8, "mean_absolute_difference_in_changes_between_members_as_percent_of_their_mean_size": 4.9}}}]}